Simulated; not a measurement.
{"formula": "EuAl2S4", "space_group": "Cccm", "property": "magnetic ground state among collinear orders", "method": {"name": "r²SCAN", "program": "dft", "known_error": "On compounds whose moments are Eu's in our tests, it told rightly whether a magnet has a net moment or is an antiferromagnet in 40 of 65, gave a net moment to 25 of the 51 antiferromagnets, and gave moments to all 6 that have no magnetic order. Its competing phases and elements may have used one too. Put on one zero, their energies agreed within 0.13 meV per atom in nine of ten, but about one magnetic run in fifty ended in another state."}, "notes": ["The moments are spins alone, and a site's is that within a sphere whose radius is about 0.4 of its atom's shortest bond.", "r²SCAN can make the volume of a compound of divalent Eu 5% too small.", "r²SCAN puts europium's filled 4f states too high, so the real gap may be much wider than r²SCAN's."], "caution": "Some of these results are doubtful; see the notes after them.", "values": {"magnetic_order": "ferromagnetic", "kind_of_order_is_decided_in_this_method": false, "net_moment_μB_per_formula_unit": 7.0, "magnetisation_T": 0.5, "site_moments_μB": {"Eu": 6.9}, "list_of_orders": [{"order": "parallel spins", "energy_meV_per_magnetic_atom": 0}, {"order": "spins opposed in half of the Eu–Eu pairs at 5.23 Å, none at 5.94 Å and none at 6.00 Å", "energy_meV_per_magnetic_atom": 0.4}, {"order": "spins opposed in none of the Eu–Eu pairs at 5.23 Å, all at 5.94 Å and half at 6.00 Å", "energy_meV_per_magnetic_atom": 0.5}, {"order": "spins opposed in all of the Eu–Eu pairs at 5.23 Å, none at 5.94 Å and none at 6.00 Å", "energy_meV_per_magnetic_atom": 0.7}, {"order": "spins opposed in none of the Eu–Eu pairs at 5.23 Å, none at 5.94 Å and all at 6.00 Å", "energy_meV_per_magnetic_atom": 0.8}]}, "structure": {"cell": {"a": 5.941, "b": 10.419, "c": 10.451}, "sites": [["Eu", "4a", 0, 0, 0.25], ["Al", "8l", 0.0011, 0.2611, 0], ["S", "8k", 0.25, 0.25, 0.1635], ["S", "8l", 0.2332, 0.9129, 0]], "relaxed_in": "r²SCAN", "starting_structure": "a calculated one from the Materials Project"}, "ground_state": {"method": "r²SCAN", "program": "dft", "energy_above_hull_meV_per_atom": 0}, "notes_on_the_results": {"notes": ["By their coarse meshes of k-points, the list's energies can be several meV off.", "The lowest orders that were compared lie within 1 meV per magnetic atom of each other, so in this method the crystal would order only below about 10 K, if at all, unless other pairs of spins couple more strongly.", "The magnetic order is undecided, since the lowest states are too close to rank with confidence. One of them has opposed spins and no net moment, and the values are for another. The pairs that S bridges at over 140° are Eu–S–Eu at 6.00 Å (146°).", "This is the lowest state found from nine collinear starts. The list's distances and energies, per Eu, are from rougher runs with fewer k-points, on the structure relaxed from parallel spins. With the full k-points, and relaxed only where that promised a gain, the best other state of short period lies 0.5 meV per Eu higher. An order that turns over less often, as with two layers up and two down, lies closer to parallel spins, at +0.4 meV per Eu with the full k-points, but isn't counted as the best other state. The gap depends on the order: in r²SCAN and on the same k-points, another state, with opposed spins and no net moment, has a gap that is 0.10 eV wider. In the rougher runs, an opposed order at +0.8 meV per Eu has a gap in r²SCAN that is 0.18 eV wider than parallel spins'. The list leaves out further states, from +0.8 up."]}}